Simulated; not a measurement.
{"formula": "Pd2ZnSi2", "space_group": "C2/m", "property": "plasma frequency and Fermi velocity", "method": {"name": "r²SCAN", "program": "The DFT code and BoltzTraP2 26.3.1", "known_error": "In our tests on 28 metals, its plasma frequencies missed the measured ones by 13% in the median and were mostly too high, most of all in the magnets Fe and FeSn, at 1.7 and 2.6 times the measured."}, "notes": ["BoltzTraP2 interpolated the bands from 718 irreducible k-points. The sums over the Fermi surface are at 300 K, without spin–orbit coupling. The plasma frequency is Drude's, unscreened. All electrons are taken to have one mean free path λ, which isn't calculated. Correlations that make electrons heavier are left out."], "values": {"plasma_frequency_eV": 5.54, "rms_fermi_velocity_1e5_m_per_s": 8.08, "resistivity_times_mean_free_path_1e-16_ohm_m2": 13.3, "lowest_plasma_frequency_eV": 4.92, "highest_plasma_frequency_eV": 6.53, "resistivity_times_mean_free_path_along_best_axis_1e-16_ohm_m2": 9.46, "resistivity_times_mean_free_path_along_worst_axis_1e-16_ohm_m2": 17.2}, "structure": {"cell": {"a": 5.504, "b": 6.927, "c": 4.39, "beta": 107.18}, "sites": [["Pd", "4g", 0, 0.201, 0], ["Zn", "2c", 0, 0, 0.5], ["Si", "4i", 0.3809, 0, 0.2192]], "relaxed_in": "r²SCAN", "starting_structure": "a calculated one from the Alexandria database"}, "ground_state": {"method": "r²SCAN", "program": "dft", "energy_above_hull_meV_per_atom": 87, "magnetic_order": "none"}, "notes_on_the_results": {"notes": ["The plasma frequency is 6.53 eV at 18° from the normal to the bc plane, 5.03 along b and 4.92 at 18° from c, with a root mean square of 5.54. On their own k-mesh, these sums have 0.29 states per eV and atom at the Fermi level.", "The resistivity times λ is 9.46 × 10⁻¹⁶ Ω m² at 14° from the normal to the bc plane, 16.2 along b and 17.2 at 14° from c, with a harmonic mean of 13.3."]}, "run_times": {"this_property": ["r²SCAN single point with band energies, 2 runs (5 atoms, 576 k-points, bands at 320 k-points): 15 to 20 s each on 4 vCPUs (AMD EPYC).", "r²SCAN single point with band energies (5 atoms, 576 k-points, bands at 718 k-points): 10 s on 16 vCPUs (Intel Xeon).", "BoltzTraP2, band interpolation and Boltzmann transport, 2 runs (5 atoms, 4 bands): 8 s (320 irreducible k-points) and 9 s (718 irreducible k-points) on 4 vCPUs (AMD EPYC).", "Together these used 6.1 vCPU-minutes."]}}